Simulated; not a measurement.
{"material": "CaSnO₃/KTaO₃ on CaSnO₃(001)", "family": "junctions of perovskite oxides", "design": {"substrate": "CaSnO3", "face": "001", "first": "CaSnO3", "second": "KTaO3"}, "junction": "CaSnO₃/KTaO₃ on CaSnO₃(001)", "structure": "perovskite", "substrate": "CaSnO₃", "face": "(001)", "method": {"program": "dft", "version": "0.2.0 for most permittivities and relaxations of superlattices", "settings": "PAW at 520 eV. Each layer is relaxed in r²SCAN as a strained bulk crystal. Its band edges are those of a dielectric-dependent hybrid, which is PBE0 with its share of exact exchange set once to the inverse of the layer's electronic permittivity in r²SCAN. r²SCAN adds the shifts from a finer k-mesh and from spin–orbit coupling. The potentials at the atoms of an r²SCAN superlattice line up the two layers, whose middles are held while the interfaces relax, and the barriers are the mean of its two interfaces'."}, "check_against_measurements": {"summary": "The barrier for holes was compared with five measured junctions (Schafranek et al., 2011; Treske et al., 2015; Baniecki et al., 2017; Kim et al., 2019; Hoffmann et al., 2026), which are too few for a verdict. Two of the five are photoemission values that their authors think 0.3 and 0.4 eV too small, and two more junctions were left out since laboratories disagree. Its mean error was 0.58 eV in a value, more than the measured values' mean size of 0.34 eV, and 0.43 eV in a change between two junctions, which beats predicting no change (0.73 eV) only through one of the five. Two barriers calculated as 1.1 eV were measured as 0.16 and 0.30 eV, and one calculated as −0.54 eV as 0.15 eV. HSE06, which hadn't been chosen beforehand, did better on the same five, with 0.37 eV in a value and 0.16 eV in a change. The barrier for electrons did worse than predicting no change, with a mean error of 1.2 eV on six junctions, whose values were derived from valence offsets and gaps, or from tunnelling fits that their authors call underestimates (Kim et al., 2017 and 2019; Cho et al., 2021). Alloys and the gaps are unchecked.", "properties": {"barrier for holes": {"bar": "missed, with too few cases, an error in a change of 0.43 eV, against a bar of 0.35 and 0.73 for predicting no change, and an error in a value of 0.58 eV, against a bar of 0.17", "least_change_taken_as_resolved": "0.75 eV"}}, "failed": {"barrier for electrons": "an error in a change of 0.83 eV, against a bar of 0.13 and 0.27 for predicting no change"}}, "warnings": "An alloy is one small ordered cell, the interfaces are undoped, and the atoms don't vibrate. Whether a layer could be grown, or would relax its strain, separate or take another structure, is untested. Each bulk layer keeps a centre of inversion, so a ferroelectric is calculated unpolarised. The superlattice's free planes can polarise. In five junctions with a titanate, barring their moves in the plane changed the r²SCAN line-up by up to 0.05 eV. Relaxed in the DFT code's r²SCAN, eleven alloys' lattice constants lay from 0.1% below to 0.8% above the interpolated ones, so an alloy's strains can be out by that much. Two B cations in equal amounts are in rock-salt order, whose gap may be far from a random alloy's. The layers share an AO plane at one interface and a BO₂ plane at the other, and the barriers are the mean of the two. Those planes leave no charge even where the cations' valences differ, so any electron gas is left out.", "definitions": "The barrier for electrons is the second layer's conduction edge less the first's, and that for holes is the first's valence edge less the second's. Of the four methods, the last is the result, and the only one that the check against measurements speaks of. The substrate only sets the lattice in the plane. Strain is positive under tension, against a lattice that in an alloy is interpolated linearly between calculated ones.", "barriers_from_the_first_layer_into_the_second_eV": {"r²SCAN": {"electrons": -0.441, "holes": -0.195}, "HSE06": {"electrons": -0.325, "holes": -0.279}, "dielectric-dependent hybrid": {"electrons": -0.442, "holes": -0.583}, "that hybrid with spin–orbit coupling": {"electrons": -0.591, "holes": -0.584}}, "calculated_alignment": "straddling (type I)", "layers": [{"material": "CaSnO₃", "is_an_ordered_model_of_an_alloy": false, "strains_along_the_cell_vectors_in_the_plane_percent": [0.0, 0.0], "principal_strains_in_the_plane_percent": [0.0, 0.0], "strain_along_the_growth_percent": -0.08, "mean_bonds_A": {"Sn–O": 2.063}, "mean_B_O_B_angles_degrees": {"in the plane": 147.4, "across the plane": 145.7}, "electronic_permittivity_r2scan": 3.93, "share_of_exact_exchange": 0.255, "orbitals_of_the_edges_r2scan": {"valence": {"O 2p": 0.989, "Ca 3p": 0.005}, "conduction": {"O 2s": 0.246, "O 2p": 0.224, "Sn 5s": 0.386, "Ca 3s": 0.007, "Ca 4s": 0.138}}, "gap_eV": {"r²SCAN": 3.287, "HSE06": 4.21, "dielectric-dependent hybrid": 4.982, "that hybrid with spin–orbit coupling": 4.986}, "structure_before_relaxing_A": {"symbols": ["O", "O", "O", "O", "O", "O", "O", "O", "O", "O", "O", "O", "Sn", "Sn", "Sn", "Sn", "Ca", "Ca", "Ca", "Ca"], "cell": [[5.593, 0.0, 0.0], [0.0, 5.593, 0.0], [0.0, 0.0, 7.909]], "positions": [[1.258425, 1.538075, -0.197742], [4.054925, 1.258425, 0.197742], [1.538075, 4.334575, -0.197742], [4.334575, 4.054925, 0.197742], [0.279625, 0.0, 1.97725], [2.516875, 2.7965, 1.97725], [1.258425, 1.538075, 4.152242], [4.054925, 1.258425, 3.756758], [1.538075, 4.334575, 4.152242], [4.334575, 4.054925, 3.756758], [-0.279625, 0.0, 5.93175], [3.076125, 2.7965, 5.93175], [0.0, 0.0, 0.0], [2.7965, 2.7965, 0.0], [0.0, 0.0, 3.9545], [2.7965, 2.7965, 3.9545], [2.7965, 0.0, 1.97725], [0.0, 2.7965, 1.97725], [2.7965, 0.0, 5.93175], [0.0, 2.7965, 5.93175]]}, "structure_after_relaxing_A": {"symbols": ["O", "O", "O", "O", "O", "O", "O", "O", "O", "O", "O", "O", "Sn", "Sn", "Sn", "Sn", "Ca", "Ca", "Ca", "Ca"], "cell": [[5.593, 0.0, 0.0], [0.0, 5.593, 0.0], [0.0, 0.0, 7.902447]], "positions": [[1.115917, 1.671458, 7.477641], [3.912417, 1.125042, 0.424807], [1.680583, 4.467958, 7.477641], [4.477083, 3.921542, 0.424807], [0.5728, 0.207609, 1.975612], [2.2237, 3.004109, 1.975612], [1.115917, 1.671458, 4.376031], [3.912417, 1.125042, 3.526417], [1.680583, 4.467958, 4.376031], [4.477083, 3.921542, 3.526417], [5.0202, -0.207609, 5.926836], [3.3693, 2.588891, 5.926836], [0.0, 0.0, 0.0], [2.7965, 2.7965, 0.0], [-0.0, 0.0, 3.951224], [2.7965, 2.7965, 3.951224], [2.860083, -0.270227, 1.975612], [-0.063583, 2.526273, 1.975612], [2.732917, 0.270227, 5.926836], [0.063583, 3.066727, 5.926836]]}}, {"material": "KTaO₃", "is_an_ordered_model_of_an_alloy": false, "strains_along_the_cell_vectors_in_the_plane_percent": [-0.89, -0.89], "principal_strains_in_the_plane_percent": [-0.89, -0.89], "strain_along_the_growth_percent": 0.32, "mean_bonds_A": {"Ta–O": 1.985}, "mean_B_O_B_angles_degrees": {"in the plane": 179.9, "across the plane": 179.9}, "electronic_permittivity_r2scan": 4.89, "share_of_exact_exchange": 0.205, "orbitals_of_the_edges_r2scan": {"valence": {"O 2p": 1.0}, "conduction": {"Ta 5d": 1.0}}, "gap_eV": {"r²SCAN": 2.651, "HSE06": 3.606, "dielectric-dependent hybrid": 3.957, "that hybrid with spin–orbit coupling": 3.811}, "structure_before_relaxing_A": {"symbols": ["O", "O", "O", "O", "O", "O", "O", "O", "O", "O", "O", "O", "Ta", "Ta", "Ta", "Ta", "K", "K", "K", "K"], "cell": [[5.593, 0.0, 0.0], [0.0, 5.593, 0.0], [0.0, 0.0, 8.022727]], "positions": [[1.258425, 1.538075, -0.200578], [4.054925, 1.258425, 0.200578], [1.538075, 4.334575, -0.200578], [4.334575, 4.054925, 0.200578], [0.279636, 0.0, 2.005682], [2.516864, 2.7965, 2.005682], [1.258425, 1.538075, 4.211942], [4.054925, 1.258425, 3.810785], [1.538075, 4.334575, 4.211942], [4.334575, 4.054925, 3.810785], [-0.279636, 0.0, 6.017045], [3.076136, 2.7965, 6.017045], [0.0, 0.0, 0.0], [2.7965, 2.7965, 0.0], [0.0, 0.0, 4.011364], [2.7965, 2.7965, 4.011364], [2.7965, 0.0, 2.005682], [0.0, 2.7965, 2.005682], [2.7965, 0.0, 6.017045], [0.0, 2.7965, 6.017045]]}, "structure_after_relaxing_A": {"symbols": ["O", "O", "O", "O", "O", "O", "O", "O", "O", "O", "O", "O", "Ta", "Ta", "Ta", "Ta", "K", "K", "K", "K"], "cell": [[5.593, 0.0, 0.0], [0.0, 5.593, 0.0], [0.0, 0.0, 8.005822]], "positions": [[1.397647, 1.398846, 8.005087], [4.194147, 1.397654, 0.000735], [1.398853, 4.195346, 8.005087], [4.195353, 4.194154, 0.000735], [0.000915, 0.000107, 2.001455], [2.795585, 2.796607, 2.001455], [1.397647, 1.398846, 4.003646], [4.194147, 1.397654, 4.002176], [1.398853, 4.195346, 4.003646], [4.195353, 4.194154, 4.002176], [5.592085, -0.000107, 6.004366], [2.797415, 2.796393, 6.004366], [0.0, -0.0, 0.0], [2.7965, 2.7965, 0.0], [-0.0, -0.0, 4.002911], [2.7965, 2.7965, 4.002911], [2.796553, -3e-06, 2.001455], [-5.3e-05, 2.796497, 2.001455], [2.796447, 3e-06, 6.004366], [5.3e-05, 2.796503, 6.004366]]}}], "superlattice": {"thicknesses_A": {"CaSnO₃": 21.7, "KTaO₃": 26.0}, "atoms_held": [1, 3, 6, 8, 11, 14, 17, 20, 23, 26, 29, 31, 34, 36, 39, 42, 45, 48, 51, 53, 56, 59, 63, 66, 70, 73, 76, 79, 82, 85, 89, 92, 95, 98, 102, 105, 108, 111, 115, 118], "structure_before_relaxing_A": {"symbols": ["O", "O", "O", "O", "O", "O", "O", "O", "O", "O", "O", "O", "O", "O", "O", "O", "O", "O", "O", "O", "O", "O", "O", "O", "O", "O", "O", "O", "O", "O", "O", "O", "O", "Sn", "Sn", "Sn", "Sn", "Sn", "Sn", "Sn", "Sn", "Sn", "Sn", "Sn", "Ca", "Ca", "Ca", "Ca", "Ca", "Ca", "Ca", "Ca", "Ca", "Ca", "Ca", "O", "O", "O", "O", "O", "O", "O", "O", "O", "O", "O", "O", "O", "O", "O", "O", "O", "O", "O", "O", "O", "O", "O", "O", "O", "O", "O", "O", "O", "O", "O", "O", "O", "O", "O", "O", "O", "O", "O", "Ta", "Ta", "Ta", "Ta", "Ta", "Ta", "Ta", "Ta", "Ta", "Ta", "Ta", "Ta", "Ta", "K", "K", "K", "K", "K", "K", "K", "K", "K", "K", "K", "K", "K"], "cell": [[5.593, 0.0, 0.0], [0.0, 5.593, 0.0], [0.0, 0.0, 47.750651]], "positions": [[1.115917, 1.671458, 47.325844], [1.115917, 1.671458, 7.477641], [1.115917, 1.671458, 15.380088], [3.912417, 1.125042, 8.327254], [3.912417, 1.125042, 16.229701], [1.680583, 4.467958, 47.325844], [1.680583, 4.467958, 7.477641], [1.680583, 4.467958, 15.380088], [4.477083, 3.921542, 8.327254], [4.477083, 3.921542, 16.229701], [0.5728, 0.207609, 1.975612], [0.5728, 0.207609, 9.878059], [0.5728, 0.207609, 17.780506], [2.2237, 3.004109, 1.975612], [2.2237, 3.004109, 9.878059], [2.2237, 3.004109, 17.780506], [1.115917, 1.671458, 4.376031], [1.115917, 1.671458, 12.278478], [1.115917, 1.671458, 20.180925], [3.912417, 1.125042, 3.526417], [3.912417, 1.125042, 11.428864], [3.912417, 1.125042, 19.331311], [1.680583, 4.467958, 4.376031], [1.680583, 4.467958, 12.278478], [1.680583, 4.467958, 20.180925], [4.477083, 3.921542, 3.526417], [4.477083, 3.921542, 11.428864], [4.477083, 3.921542, 19.331311], [5.0202, 5.385391, 5.926836], [5.0202, 5.385391, 13.829283], [3.3693, 2.588891, 5.926836], [3.3693, 2.588891, 13.829283], [3.3693, 2.588891, 21.73173], [-0.0, -0.0, -0.0], [-0.0, -0.0, 7.902447], [-0.0, -0.0, 15.804894], [2.7965, 2.7965, 7.902447], [2.7965, 2.7965, 15.804894], [-0.0, -0.0, 3.951224], [-0.0, -0.0, 11.853671], [-0.0, -0.0, 19.756118], [2.7965, 2.7965, 3.951224], [2.7965, 2.7965, 11.853671], [2.7965, 2.7965, 19.756118], [2.860083, 5.322773, 1.975612], [2.860083, 5.322773, 9.878059], [2.860083, 5.322773, 17.780506], [5.529417, 2.526273, 1.975612], [5.529417, 2.526273, 9.878059], [5.529417, 2.526273, 17.780506], [2.732917, 0.270227, 5.926836], [2.732917, 0.270227, 13.829283], [0.063583, 3.066727, 5.926836], [0.063583, 3.066727, 13.829283], [0.063583, 3.066727, 21.73173], [1.397647, 1.398846, 23.73245], [1.397647, 1.398846, 31.738272], [1.397647, 1.398846, 39.744094], [4.194147, 1.397654, 23.73392], [4.194147, 1.397654, 31.739742], [4.194147, 1.397654, 39.745564], [4.194147, 1.397654, 0.000735], [1.398853, 4.195346, 23.73245], [1.398853, 4.195346, 31.738272], [1.398853, 4.195346, 39.744094], [4.195353, 4.194154, 23.73392], [4.195353, 4.194154, 31.739742], [4.195353, 4.194154, 39.745564], [4.195353, 4.194154, 0.000735], [0.000915, 0.000107, 25.73464], [0.000915, 0.000107, 33.740462], [0.000915, 0.000107, 41.746284], [2.795585, 2.796607, 25.73464], [2.795585, 2.796607, 33.740462], [2.795585, 2.796607, 41.746284], [1.397647, 1.398846, 27.736831], [1.397647, 1.398846, 35.742653], [1.397647, 1.398846, 43.748475], [4.194147, 1.397654, 27.735361], [4.194147, 1.397654, 35.741183], [4.194147, 1.397654, 43.747005], [1.398853, 4.195346, 27.736831], [1.398853, 4.195346, 35.742653], [1.398853, 4.195346, 43.748475], [4.195353, 4.194154, 27.735361], [4.195353, 4.194154, 35.741183], [4.195353, 4.194154, 43.747005], [5.592085, 5.592893, 21.731729], [5.592085, 5.592893, 29.737551], [5.592085, 5.592893, 37.743373], [5.592085, 5.592893, 45.749195], [2.797415, 2.796393, 29.737551], [2.797415, 2.796393, 37.743373], [2.797415, 2.796393, 45.749195], [-0.0, -0.0, 23.733185], [-0.0, -0.0, 31.739007], [-0.0, -0.0, 39.744829], [2.7965, 2.7965, 23.733185], [2.7965, 2.7965, 31.739007], [2.7965, 2.7965, 39.744829], [2.7965, 2.7965, 0.0], [-0.0, -0.0, 27.736096], [-0.0, -0.0, 35.741918], [-0.0, -0.0, 43.74774], [2.7965, 2.7965, 27.736096], [2.7965, 2.7965, 35.741918], [2.7965, 2.7965, 43.74774], [2.796553, 5.592997, 25.73464], [2.796553, 5.592997, 33.740462], [2.796553, 5.592997, 41.746284], [5.592947, 2.796497, 25.73464], [5.592947, 2.796497, 33.740462], [5.592947, 2.796497, 41.746284], [2.796447, 3e-06, 21.731729], [2.796447, 3e-06, 29.737551], [2.796447, 3e-06, 37.743373], [2.796447, 3e-06, 45.749195], [5.3e-05, 2.796503, 29.737551], [5.3e-05, 2.796503, 37.743373], [5.3e-05, 2.796503, 45.749195]]}, "structure_after_relaxing_A": {"symbols": ["O", "O", "O", "O", "O", "O", "O", "O", "O", "O", "O", "O", "O", "O", "O", "O", "O", "O", "O", "O", "O", "O", "O", "O", "O", "O", "O", "O", "O", "O", "O", "O", "O", "Sn", "Sn", "Sn", "Sn", "Sn", "Sn", "Sn", "Sn", "Sn", "Sn", "Sn", "Ca", "Ca", "Ca", "Ca", "Ca", "Ca", "Ca", "Ca", "Ca", "Ca", "Ca", "O", "O", "O", "O", "O", "O", "O", "O", "O", "O", "O", "O", "O", "O", "O", "O", "O", "O", "O", "O", "O", "O", "O", "O", "O", "O", "O", "O", "O", "O", "O", "O", "O", "O", "O", "O", "O", "O", "O", "Ta", "Ta", "Ta", "Ta", "Ta", "Ta", "Ta", "Ta", "Ta", "Ta", "Ta", "Ta", "Ta", "K", "K", "K", "K", "K", "K", "K", "K", "K", "K", "K", "K", "K"], "cell": [[5.593, 0.0, 0.0], [0.0, 5.593, 0.0], [0.0, 0.0, 47.750651]], "positions": [[1.21957, 1.632193, 47.64366], [1.115917, 1.671458, 7.477641], [1.114883, 1.667438, 15.35727], [3.912417, 1.125042, 8.327254], [3.895109, 1.115312, 16.220663], [1.649057, 4.392365, 47.647531], [1.680583, 4.467958, 7.477641], [1.674583, 4.469084, 15.383615], [4.477083, 3.921542, 8.327254], [4.469525, 3.927328, 16.252467], [0.497168, 0.171822, 2.001204], [0.5728, 0.207609, 9.878059], [0.544531, 0.224292, 17.765639], [2.337748, 2.935209, 1.974967], [2.2237, 3.004109, 9.878059], [2.232994, 2.977368, 17.756827], [1.110226, 1.67544, 4.362885], [1.115917, 1.671458, 12.278478], [1.013668, 1.728696, 20.112945], [3.887804, 1.099349, 3.541081], [3.912417, 1.125042, 11.428864], [3.908774, 1.151371, 19.347667], [1.686454, 4.468227, 4.354455], [1.680583, 4.467958, 12.278478], [1.551901, 4.379591, 20.037422], [4.494703, 3.8961, 3.534579], [4.477083, 3.921542, 11.428864], [4.411484, 3.941018, 19.457711], [5.016673, 5.379295, 5.93222], [5.0202, 5.385391, 13.829283], [3.374082, 2.584098, 5.93406], [3.3693, 2.588891, 13.829283], [3.158371, 2.791115, 21.800538], [0.005194, -0.019549, 0.004319], [0.0, 0.0, 7.902447], [-0.010241, 0.009416, 15.799081], [2.7965, 2.7965, 7.902447], [2.793487, 2.793082, 15.797104], [-0.017338, -0.001731, 3.965175], [0.0, 0.0, 11.853671], [-0.007439, 0.013464, 19.734242], [2.811426, 2.793655, 3.967614], [2.7965, 2.7965, 11.853671], [2.731631, 2.767757, 19.744001], [2.816311, 5.357906, 1.94644], [2.860083, 5.322773, 9.878059], [2.831574, 5.317727, 17.781059], [5.563848, 2.554794, 1.947085], [5.529417, 2.526273, 9.878059], [5.518375, 2.562449, 17.832562], [2.727725, 0.267114, 5.922615], [2.732917, 0.270227, 13.829283], [0.067832, 3.063832, 5.926204], [0.063583, 3.066727, 13.829283], [-0.002167, 3.064567, 21.678687], [1.342767, 1.464599, 23.592948], [1.397647, 1.398846, 31.738272], [1.398697, 1.403714, 39.734344], [4.167605, 1.374169, 23.856429], [4.194147, 1.397654, 31.739742], [4.193408, 1.40383, 39.74852], [3.993508, 1.260145, 0.335648], [1.386258, 4.177156, 23.606246], [1.398853, 4.195346, 31.738272], [1.39906, 4.19817, 39.734346], [4.229881, 4.167926, 23.862724], [4.195353, 4.194154, 31.739742], [4.193043, 4.198106, 39.748487], [4.350253, 3.989583, 0.343714], [0.089728, 0.00587, 25.74461], [0.000915, 0.000107, 33.740462], [0.021038, 0.007284, 41.738909], [2.734116, 2.796531, 25.741201], [2.795585, 2.796607, 33.740462], [2.772097, 2.803932, 41.742148], [1.4073, 1.402038, 27.767976], [1.397647, 1.398846, 35.742653], [1.401029, 1.413833, 43.774451], [4.204365, 1.404161, 27.716413], [4.194147, 1.397654, 35.741183], [4.194545, 1.417671, 43.694259], [1.406289, 4.198766, 27.76634], [1.398853, 4.195346, 35.742653], [1.400294, 4.203214, 43.774106], [4.200925, 4.201641, 27.71447], [4.195353, 4.194154, 35.741183], [4.187163, 4.207264, 43.693658], [5.364067, 5.486154, 21.819426], [5.585596, 5.594675, 29.739144], [5.592085, 5.592893, 37.743373], [5.476893, 5.594655, 45.7084], [2.813346, 2.798917, 29.738683], [2.797415, 2.796393, 37.743373], [2.916527, 2.796411, 45.763895], [-0.009581, 0.066653, 23.740598], [0.0, 0.0, 31.739007], [0.001303, 0.004197, 39.754043], [2.828245, 2.849755, 23.735082], [2.7965, 2.7965, 31.739007], [2.794844, 2.8007, 39.735227], [2.739558, 2.787761, -0.017976], [0.010905, 0.003213, 27.743184], [0.0, 0.0, 35.741918], [-0.005894, 0.020329, 43.763231], [2.798095, 2.798978, 27.741044], [2.7965, 2.7965, 35.741918], [2.805262, 2.816722, 43.721621], [2.804022, 5.60336, 25.759355], [2.796553, 5.592997, 33.740462], [2.794782, 5.603561, 41.738252], [5.604301, 2.813792, 25.761051], [5.592947, 2.796497, 33.740462], [5.594752, 2.806693, 41.738337], [2.780253, 0.094016, 21.759257], [2.801579, 0.00141, 29.743359], [2.796447, 3e-06, 37.743373], [2.791488, 0.03984, 45.702991], [0.00213, 2.798176, 29.743017], [5.3e-05, 2.796503, 37.743373], [-0.004187, 2.837122, 45.706947]]}}, "run_times": ["r²SCAN relaxation of a strained layer in the DFT code, 4 runs (20 atoms): 16 to 49 s each on 16 vCPUs (AMD EPYC, Intel Xeon).", "r²SCAN bands and permittivity of a strained layer in the DFT code, 2 runs (20 atoms): 45 to 80 s each on 16 vCPUs (AMD EPYC).", "r²SCAN, HSE06, dielectric-dependent hybrid and spin–orbit levels of a strained layer in the DFT code, 2 runs (20 atoms): 82 to 88 s each on 16 vCPUs (AMD EPYC).", "r²SCAN relaxation of the superlattice (120 atoms): 183 s on 16 vCPUs (AMD EPYC)."]}